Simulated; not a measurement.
{"formula": "CsRbMgBr4", "space_group": "P2_1/m", "property": "relaxed structure and formation energy", "method": {"name": "r²SCAN+rVV10", "program": "dft"}, "notes": ["The hull is built from a list of measured and predicted phases of these elements, in the same method. Most of those were relaxed by a learned potential and then loosely by DFT, which in a few left the potential's cell as it was.", "A label such as Br1 counts that element's sites, in the structure's order.", "The formation energy is relative to bcc Cs, bcc Rb, hcp Mg and solid Br₂.", "Our list of phases has no other structure of this formula, so none was compared.", "The gap of a halide in r²SCAN+rVV10 is typically 25 to 35% too narrow, by our tests."], "values": {"formation_energy_eV_per_atom": -1.899, "energy_above_hull_meV_per_atom": 31, "cohesive_energy_eV_per_atom": 3.23, "band_gap_eV": 4.78, "gap_is_direct": true, "least_direct_gap_eV": 4.78, "density_g_per_cm3": 3.65, "volume_Å3_per_atom": 36.5, "magnetic_order": "none", "dimensions_of_bonding": 3, "is_polar": false, "nearest_neighbours_Å": {"Mg–Br": 2.46, "Rb–Br": 3.42, "Cs–Br": 3.58}, "neighbours": {"Cs": "10 Br (8 at 3.58 to 3.85 and 2 at 4.42 Å) and 1 Mg at 4.23 Å [1 more Br at 4.95 Å]", "Rb": "9 Br at 3.42 to 3.96 Å and 1 Mg at 3.80 Å", "Mg": "4 Br (1 at 2.46, 2 at 2.47 and 1 at 2.50 Å) [MgBr₄ tetrahedron, angles 106 to 113°]", "Br1": "1 Mg at 2.50 Å, 4 Rb (1 at 3.48, 1 at 3.64 and 2 at 3.96 Å) and 1 Cs at 3.58 Å", "Br2": "1 Mg at 2.46 Å, 1 Rb at 3.42 Å and 3 Cs (1 at 3.61 and 2 at 3.85 Å)", "Br3": "1 Mg at 2.47 Å, 2 Rb at 3.48 and 3.67 Å and 3 Cs (1 at 3.73, 1 at 3.85 and 1 at 4.42 Å)"}, "lowest_mixture_of_other_formulas": [{"formula": "CsMgBr3", "space_group": "P6_3/mmc", "share_of_atoms": 0.714, "formation_energy_eV_per_atom": -1.908, "structure_is_from": "the Materials Project"}, {"formula": "RbBr", "space_group": "Pm-3m", "share_of_atoms": 0.286, "formation_energy_eV_per_atom": -1.985, "structure_is_from": "the Materials Project"}], "energy_above_that_mixture_meV_per_atom": 31}, "structure": {"cell": {"a": 7.005, "b": 7.587, "c": 10.34, "beta": 111.6}, "sites": [["Cs", "2e", 0.1643, 0.25, 0.4038], ["Rb", "2e", 0.3105, 0.25, 0.9728], ["Mg", "2e", 0.6804, 0.25, 0.7807], ["Br", "2e", 0.8588, 0.25, 0.0395], ["Br", "2e", 0.9176, 0.25, 0.655], ["Br", "4f", 0.5473, 0.4898, 0.2775]], "relaxed_in": "r²SCAN+rVV10", "before_relaxation": {"source": "a calculated one from the Alexandria database", "space_group": "P2_1/m", "cell": {"a": 7.92, "b": 7.768, "c": 10.072, "beta": 108.72}, "sites": [["Cs", "2e", 0.2129, 0.25, 0.4272], ["Rb", "2e", 0.2823, 0.25, 0.9501], ["Mg", "2e", 0.7215, 0.25, 0.8033], ["Br", "2e", 0.899, 0.25, 0.0582], ["Br", "2e", 0.9125, 0.25, 0.6467], ["Br", "4f", 0.4927, 0.5004, 0.2524]]}}, "notes_on_the_results": {"notes": ["DFT reaches this structure both by itself and after a learned potential has taken the relaxation's first steps. No distortion of lower symmetry was looked for, except any that an order of spins or orbitals brings, so the crystal may be unstable against one.", "The RbBr in the mixture lies 3 meV per atom below its usual form, which is in space group Fm-3m (COD 9009737).", "No moments survive from a start with parallel spins.", "The band gap is direct, at Γ."], "on_the_method": {"known_error": "On compounds with a large volume per atom in our tests, it missed measured formation enthalpies by 0.06 eV per atom and volumes by 1.7% on average. Its competing phases and elements may have used any of our builds. Put on one zero, their energies agreed within 0.13 meV per atom in nine of ten, but about one magnetic run in fifty ended in another state."}}, "run_times": {"relaxation_and_ground_state": ["The learned potential PET-MAD, first guess at the structure, which DFT may not use (14 atoms): 11 s on 4 vCPUs (AMD EPYC).", "r²SCAN+rVV10 single point, 2 runs (14 atoms, spin-polarised): 8 s (24 k-points) and 9 s (3×3×3 k-mesh) on 16 vCPUs (AMD EPYC).", "r²SCAN+rVV10 relaxation, 4 runs (14 atoms): from 6 s (12 k-points, 6 steps) to 17 s (24 k-points, 8 steps) on 16 vCPUs, summing to 46 s.", "r²SCAN+rVV10 single point with band energies, 2 runs (14 atoms, 24 k-points): 7 s (bands at 22 k-points) and 16 s (bands at 75 k-points) on 16 vCPUs.", "Together these used 24 vCPU-minutes."]}}